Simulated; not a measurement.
{"property": "XPS core-level shifts at a defect", "host": "Hf₀.₅Zr₀.₅O₂ in hafnia's polar orthorhombic form, with Hf and Zr in alternate (001) planes", "formula": "HfZrO4", "space_group": "Pc", "defect": "La on a site of Hf next to Y on a site of Zr", "symbol": "La_Hf–Y_Zr(0)", "charge": 0, "series": ["Core-level shifts of Y in Hf₀.₅Zr₀.₅O₂ in hafnia's polar orthorhombic form, with Hf and Zr in alternate (001) planes", "Core-level shifts of the host's atoms around a guest on a site of Hf next to Y on a site of Zr in Hf₀.₅Zr₀.₅O₂ in hafnia's polar orthorhombic form, with Hf and Zr in alternate (001) planes"], "method": "Every value is calculated by DFT, and not measured, in the plane-wave PAW program VASP 6.6.1. The cell has 144 sites, on a lattice from r²SCAN in our DFT code, with one mean-value k-point, a cutoff of 410 eV and the PAW files Hf_sv_GW, La, O, Y_sv and Zr_sv. The start is the lowest state of this charge in an earlier search of many sites, shapes and spins, in r²SCAN and HSE06. Its relaxation is in the meta-GGA r²SCAN, as a closed shell. That state's bonds, charges and core levels are used to choose at most three atoms, within 5.5 Å of the defect. On that structure, r²SCAN, the screened hybrid HSE06 and the GGA PBEsol give each one's binding energy as the difference of two total energies (ΔSCF), without and with a whole core hole. Its electron leaves the cell, the valence electrons relax, and the atoms and the other core electrons are held. The hole has no spin, and there is no spin–orbit coupling. Such an energy holds a constant of the PAW file, so only its shift is given, from a reference in the same supercell. Our own code aligns each cell with the perfect one by its far atoms' core levels, and takes out the potential of a charged defect's images, as Kumagai and Oba's point charges (Phys. Rev. B 89, 195205) in the crystal's calculated static permittivity. Bader charges are from critic2, with the smooth valence density summed in the whole density's basins, so they can differ from all-electron ones. The warm-ups start from neutral atoms' density, which in a charged cell draws a harmless warning from VASP's mixer (BRMIX).", "definitions": "A positive shift is to a higher binding energy. It's that between two peaks of one sample, with one Fermi level, in the limit of few defects. A defect that moves the Fermi level also moves all the peaks together, which isn't counted. A charged defect's own potential is counted, with no screening by free carriers or by a nearby defect of the other sign. The initial-state part is from the Kohn–Sham core level in the ground state, and the screening part is the rest, which is negative where the electrons screen the hole better than at the reference. The final state is the one that an SCF with a closed shell reached, and there are no satellites, widths or intensities. Few atoms lie beside a dilute defect, so a shift doesn't show that its peak could be seen. A small v is a vacancy.", "lab_check": "This method missed its lab check, whose mark was a mean miss of 25%. On 36 shifts of a host's atom with one or two known bonds changed, r²SCAN's mean miss was 0.63 eV, or 56% of the measured shifts' mean size (59% in HSE06 and 52% in PBEsol). Of the 34 that were measured at 0.3 eV or more, it gave 33 the right sign and 1 almost no shift, but it gave the smaller shift of Si–H in silicon the wrong sign. All are lines of O, C, Si, Ge or As, so no metal's line was checked, and none was measured at a lone defect in a bulk crystal. They are of the same bond at a surface, at an interface or in a film, where its strain, screening and charge differ. Our shift was too large in 13 of the 14 where our defect was charged (mostly O–H), and too small in 15 of the 22 where it was neutral. On 6 shifts between two forms of a guest, mostly in heavily doped or implanted samples, r²SCAN's mean miss was 2.55 eV (89%), with every sign right. Most of that miss is from two shifts in SiO₂ between forms of opposite charge, which it made about 2.5 times too large.", "known_error": "In our tests in r²SCAN, a cell about twice as large moved 35 shifts at 16 charged defects by a mean 0.02 eV (1.5% of their mean size) and at most 0.08, and 12 shifts at 6 neutral ones by a mean 0.04 eV (6%) and at most 0.15, at a deep defect in silicon. A cutoff of 600 eV with harder PAW files for the light elements moved 20 shifts by a mean 0.01 eV (0.7%). Like atoms' core levels in the perfect cells differ by up to 0.04 eV, and mostly by under 0.01, so a shift of under 0.1 eV means little. Searching 61 defects again, with three times the random moves, found a lower state at 7 of their 183 stable charges (4%).", "notes": ["La's own line isn't given, as charge that falls into its 4f shell splits that line.", "In our tests on a few gas molecules, this PAW file for Hf, with its frozen core, made Hf 4f shifts from the HfO₂ molecule's line about 0.3 eV (19%) larger than all-electron ΔSCF's in PySCF."], "lines": [{"line": "Y 3d", "atom": "Y2", "which": "the defect's own Y", "neighbours_in_r²SCAN": "7 O at 2.19 to 2.35 Å", "Bader_charge_in_r²SCAN_e": 2.23, "against": "the line of Y_Hf(-1) in the same crystal", "shift_eV": {"r²SCAN": 0.27, "HSE06": 0.28, "PBEsol": 0.27}, "agreement_between_methods": "The three methods agree on the sign. They span 0.01 eV, or 4% of their mean size.", "parts_in_r²SCAN_eV": {"initial_state": 0.26, "screening": 0.01}, "alignment_and_images_included_in_r²SCAN_eV": 0.2, "reference_sites_in_r²SCAN": [{"neighbours": "7 O at 2.16 to 2.35 Å", "Bader_charge_e": 2.24}]}, {"line": "O 1s", "atom": "O6", "which": "the O whose bonds the defect changes most, or one of several such, which is on or near a site of its own, 2.3 Å from the nearest part of the defect", "neighbours_in_r²SCAN": "1 Zr at 2.07 Å, 1 Hf at 2.15 Å, 1 La at 2.27 Å and 1 Y at 2.30 Å", "Bader_charge_in_r²SCAN_e": -1.33, "against": "the line of O on the same kind of site in the perfect crystal", "shift_eV": {"r²SCAN": -0.41, "HSE06": -0.45, "PBEsol": -0.37}, "shift_from_the_mean_line_of_all_its_sites_eV": {"r²SCAN": -0.19, "HSE06": -0.22, "PBEsol": -0.14}, "agreement_between_methods": "The three methods agree on the sign. They span 0.08 eV, or 20% of their mean size.", "parts_in_r²SCAN_eV": {"initial_state": -0.44, "screening": 0.03}, "alignment_and_images_included_in_r²SCAN_eV": 0.02, "reference_sites_in_r²SCAN": [{"is_this_atom's": true, "share": 0.25, "neighbours": "2 Hf at 2.12 to 2.24 Å and 2 Zr at 2.15 to 2.26 Å", "Bader_charge_e": -1.34, "shift_from_the_mean_eV": 0.21}, {"share": 0.25, "neighbours": "2 Hf at 2.13 to 2.25 Å and 2 Zr at 2.13 to 2.26 Å", "Bader_charge_e": -1.34, "shift_from_the_mean_eV": 0.23}, {"share": 0.25, "neighbours": "2 Hf at 2.04 to 2.13 Å and 1 Zr at 2.17 Å", "Bader_charge_e": -1.32, "shift_from_the_mean_eV": -0.22}, {"share": 0.25, "neighbours": "2 Zr at 2.04 to 2.16 Å and 1 Hf at 2.13 Å", "Bader_charge_e": -1.32, "shift_from_the_mean_eV": -0.22}]}, {"line": "Hf 4f", "atom": "Hf17", "which": "the Hf whose bonds the defect changes most, or one of several such, which is on or near a site of its own, 3.4 Å from the nearest part of the defect", "neighbours_in_r²SCAN": "8 O at 1.99 to 2.64 Å", "Bader_charge_in_r²SCAN_e": 2.62, "against": "the line of Hf in the perfect crystal", "shift_eV": {"r²SCAN": -0.01, "HSE06": 0.02, "PBEsol": -0.02}, "agreement_between_methods": "The three methods agree that it's within 0.1 eV of zero. They span 0.04 eV.", "parts_in_r²SCAN_eV": {"initial_state": -0.02, "screening": 0.01}, "alignment_and_images_included_in_r²SCAN_eV": 0.02, "reference_sites_in_r²SCAN": [{"neighbours": "7 O at 2.04 to 2.25 Å", "Bader_charge_e": 2.66}]}], "structure_in_r²SCAN": {"shape": "One La lies on a 7-fold site of Hf, with 8 O at 2.27 to 2.71 Å. One Y lies on a 7-fold site of Zr, with 7 O at 2.19 to 2.35 Å. Those two atoms are 3.79 Å apart. Of the host's other atoms, these have drawn together: O–O from 2.54 to 1.49 Å and Hf–O from 3.28 to 2.27 Å.", "largest_force_eV_per_Å": 0.02, "triplet_above_the_closed_shell_at_this_structure_and_k_point_eV": 3.4, "nearest_and_most_shifted_atoms": {"columns": "atom, x, y and z (Å from the defect's middle), Bader charge (e), and initial-state shift (eV; Hf 4f, O 1s and Y 3d) from its own site in the perfect crystal, or for one of the defect's own atoms from its reference", "rows": ["La1 1.389 0.127 -1.286 +2.15 –", "Y2 -1.389 -0.127 1.286 +2.23 +0.26", "O3 0.045 -1.151 2.590 -1.35 -0.28", "O4 -0.303 1.503 0.289 -1.35 +0.09", "O5 -2.045 0.956 3.157 -1.34 -0.20", "O6 0.122 -1.267 -0.013 -1.33 -0.44", "O7 -2.571 -1.507 -0.087 -1.36 -0.22", "O8 -2.706 -1.519 2.573 -1.35 -0.10", "O9 3.362 1.026 -2.131 -1.32 -0.18", "O10 -2.989 1.199 0.187 -1.37 +0.37", "O11 2.172 0.974 0.778 -1.30 -0.32", "O12 -0.138 -1.177 -2.660 -1.34 -0.15", "O13 2.683 -1.528 -2.610 -1.34 -0.37", "O14 2.828 -1.454 0.012 -1.32 -0.25", "O15 0.289 2.441 -2.161 -0.74 +3.10", "O16 0.606 1.569 3.052 -1.33 +0.01", "Hf17 -1.511 2.429 -1.015 +2.62 -0.02", "O18 0.091 3.867 -2.537 -0.74 +2.73", "O19 2.824 3.589 -5.187 -1.34 +0.27"]}, "references": {"Y_Hf(-1)": "One Y lies on a 7-fold site of Hf, with 7 O at 2.16 to 2.35 Å."}, "primitive_cell_Å": ["0.0000 5.0511 0.0000", "-0.0077 0.0000 5.0781", "5.2654 0.0000 -0.0080"], "supercell_matrix": [[-2, 1, -1], [1, -2, -1], [-1, -2, 1]], "nearest_image_Å": 12.5}, "run_times": ["r²SCAN relaxation in VASP, with core levels and a triplet's single point, 2 runs (144 atoms): 928 to 1,924 s each on 16 vCPUs (AMD EPYC).", "r²SCAN relaxation of the perfect cell in VASP, with core levels (144 atoms): 748 s on 16 vCPUs (AMD EPYC).", "r²SCAN single point in VASP, and its Bader charges in critic2, 3 runs (144 atoms): 177 to 350 s each on 16 vCPUs (AMD EPYC, Intel Xeon).", "r²SCAN single points without a core hole and with each, in VASP, from a semilocal warm-up, 4 runs (144 atoms): 438 to 2,141 s each on 16 vCPUs (AMD EPYC).", "HSE06 single point without a core hole, in VASP, from a semilocal warm-up, 3 runs (144 atoms): 1,276 to 2,524 s each on 16 vCPUs (AMD EPYC, Intel Xeon).", "HSE06 single point with a core hole, in VASP, from a semilocal warm-up, 9 runs (144 atoms): 953 to 2,241 s each on 16 vCPUs (AMD EPYC, Intel Xeon).", "PBEsol single points without a core hole and with each, in VASP, from a semilocal warm-up, 4 runs (144 atoms): 208 to 1,008 s each on 16 vCPUs (AMD EPYC).", "PBEsol single point without a core hole, in VASP, from a semilocal warm-up (144 atoms): 122 s on 16 vCPUs (AMD EPYC)."]}